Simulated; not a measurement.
{"formula": "Y3Mn2N6", "space_group": "I4/mmm", "property": "band gap", "method": {"name": "HSE06, without phonons or spin–orbit coupling", "program": "dft", "known_error": "In our tests HSE06 left no gap in two magnets that are measured to have one of about 1 eV or more."}, "notes": ["The calculation keeps the crystal's symmetry, so it could miss a gap that needs orbitals or charges to order, or atoms to pair.", "The remaining notes are on the crystal's structure and ground state.", "r²SCAN can give a metal moments that are too large, or that the real one lacks, and can choose the wrong order."], "structure": {"cell": {"a": 3.737, "c": 18.9}, "sites": [["Y", "2a", 0, 0, 0], ["Y", "4e", 0, 0, 0.1788], ["Mn", "4e", 0, 0, 0.3951], ["N", "4e", 0, 0, 0.3009], ["N", "8g", 0, 0.5, 0.0845]], "relaxed_in": "r²SCAN", "starting_structure": "a calculated one from the Alexandria database"}, "values": {"band_gap_eV": 0.0}, "ground_state": {"method": "r²SCAN", "program": "dft", "energy_above_hull_meV_per_atom": 104, "band_gap_eV": 0.0, "magnetic_order": "antiferromagnetic"}, "run_times": {"this_property": ["HSE06 single point with band energies, 2 runs (11 atoms, 147 k-points, bands at 8 k-points, spin-polarised): 56 to 62 s each on 16 vCPUs (AMD EPYC).", "PBEsol+U single point, 6 runs (11 atoms, 25 k-points, spin-polarised): 5 to 12 s each on 4 vCPUs (AMD EPYC), summing to 49 s.", "PBEsol+U search for the lowest filling of the orbitals (11 atoms, 25 k-points, spin-polarised, light settings): 6 s on 4 vCPUs (AMD EPYC).", "Together these used 35 vCPU-minutes."]}}